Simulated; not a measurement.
{"material": "Pm-3m SrMg(100) on Fm-3m TaN(100)", "family": "joints between two conductors", "design": {"substrate": "TaN Fm-3m", "film": "SrMg", "fit": 1}, "method": "One abrupt interface between two stoichiometric slabs in vacuum, at 0 K, with the film strained to the substrate. Indices are on the axes of each space group's standard setting. Each crystal was relaxed beforehand in r²SCAN+rVV10 in VASP. The learned potential PET-MAD ranked its faces and endings, and with D3 chose the arrangement, and but for magnetic metals and some other magnets set the film's thinning and inner displacements and each slab's far face, which DFT holds as they are. r²SCAN+rVV10 in our DFT code (PAW, 480 eV, dipole correction) relaxed up to 6 Å on each side of the interface, and the same atoms of each slab alone, for up to three pairs of endings. The values are those of the pair with the highest work of separation less the cost of its two cuts, which is the potential's less what the bare slabs gain in DFT.", "check_against_measurements": {"summary": "The works were compared with published values for 30 pairs. The 6 pairs of solid elements, whose values rest on estimated surface energies, were 0.27 J/m² off (root mean square), but the 24 of a metal on a carbide, nitride or boride, mostly measured as liquid drops and then raised by 28% (the median by which the solid metals' calculated surface energies exceed their liquids' measured surface tensions), were 1.3 J/m² too high on average, and their differences hardly beat predicting none (1.15 against 1.26 J/m²). The work functions of 41 faces, nearly all of elements, were 0.31 eV off, and 0.11 eV too low on average. Works between other compounds, and the distance, are unchecked. About a fifth of the library was added after this comparison: most of its magnets, ordered alloys and semimetals, every crystal of over 24 atoms, and those with Pr, Nd or a noble gas.", "properties": {"work of separation": {"bar": "missed, with an error in a change of 1.18 J/m², against a bar of 0.45 and 1.44 for predicting no change", "least_change_taken_as_resolved": "1.45 J/m²"}, "contact potential": {"bar": "missed, with an error in a change of 0.41 eV, against a bar of 0.30 and 0.82 for predicting no change", "least_change_taken_as_resolved": "0.45 eV"}}}, "warnings": ["Nothing tests how far the two crystals would react in time, or whether this interface could be grown. Other faces, endings or oxygen contents can give very different values."], "caution": "Some of these results are doubtful; see the notes after them.", "substrate": {"formula": "TaN", "space_group": "Fm-3m", "lattice_lengths_A": [4.389, 4.389, 4.389], "face": "(100)", "cells_in_the_ending": 1, "outer_planes_before_relaxing": "TaN, TaN at 2.2 Å", "on_the_relaxed_bare_face": "each element's outermost atom lies at a depth of 0.0 Å for N and 0.4 Å for Ta", "bare_work_function_eV": 3.15}, "film": {"formula": "SrMg", "space_group": "Pm-3m", "lattice_lengths_A": [4.179, 4.179, 4.179], "face": "(100)", "cells_in_the_ending": 1, "outer_planes_before_relaxing": "Mg, Sr at 2.1 Å", "on_the_relaxed_bare_face": "each element's outermost atom lies at a depth of 0.0 Å for Mg and 2.0 Å for Sr", "note": "The lattice lengths are the unstrained crystal's, and the bare levels the strained film's.", "bare_work_function_eV": 3.43}, "fit": "5 cells of SrMg(100) on 9 of TaN(100), with [02-1] along [011], in 86.7 Å² and 138 atoms; the film is strained by −0.4% and −0.4% in the plane and +0.2% along its normal", "values": {"work_of_separation_J_per_m2": 1.7, "shortest_distance_across_A": 2.07, "contact_potential_eV": 0.28}, "standard_errors": {}, "definitions": {"work_of_separation_J_per_m2": "The energy to part the interface into two relaxed slabs, with the film still strained.", "shortest_distance_across_A": "The shortest distance between an atom of the substrate and one of the film.", "contact_potential_eV": "The film's work function less the substrate's, on the bare faces that join."}, "search": ["the learned potential PET-MAD, with D3's dispersion, relaxed 32 placings of 2 pairs of endings, and has a work of separation of 1.62 J/m² for this one", "TaN ends, before relaxing and in one cell of its face, in TaN, TaN at 2.2 Å", "SrMg ends, before relaxing and in one cell of its face, in Mg, Sr at 2.1 Å"], "other_endings": ["in the same DFT with SrMg ending in Sr, Mg at 2.1 Å, which ranks 0.63 J/m² behind: contact potential −0.36 eV and work of separation 1.07 J/m², with a bare work function of 2.78 eV for SrMg and Sr–N nearest across (its joined cell's furthest atom, of Sr, moved 0.53 Å)"], "bonding": "shortest distance across 2.07 Å (Mg–N, the film's atom first); contacts within 1.17 times their covalent radii and 0.7 Å of both atoms' shortest: Mg–N 5.8 per nm² at 2.07–2.20 Å, Sr–N 4.6 per nm² at 2.75–3.04 Å", "structure": {"cell_A": [[9.309, 0.0, 0.0], [0.0, 9.309, 0.0], [0.0, 0.0, 38.4]], "symbols": "Ta N Ta N Ta N Ta N Ta N Ta N Ta N Ta N Ta N Ta N Ta N Ta N Ta N Ta N Ta N Ta N Ta N Ta N Ta N Ta N Ta N Ta N Ta N Ta N Ta N Ta N Ta N Ta N Ta N Ta N Ta N Ta N Ta N Ta N Ta N Ta N Ta N Ta N Ta N Ta N Ta N Ta N Ta N Ta N Ta N Ta N Ta N Ta N Ta N Ta N Ta N Ta N Ta N Ta N Sr Mg Sr Mg Sr Mg Sr Mg Sr Mg Sr Mg Sr Mg Sr Mg Sr Mg Sr Mg Sr Mg Sr Mg Sr Mg Sr Mg Sr Mg", "substrate_atoms": 108, "positions_from_the_learned_potential_A": [[1.27, 1.45, 7.88], [9.03, 9.21, 7.51], [9.07, 9.23, 9.8], [1.31, 1.48, 10.05], [1.26, 1.46, 12.27], [9.01, 9.22, 12.06], [9.0, 0.04, 14.26], [1.41, 1.44, 14.54], [1.38, 1.44, 16.73], [9.0, 0.04, 16.51], [8.96, 9.24, 18.77], [1.29, 1.49, 18.89], [1.27, 4.55, 7.88], [9.03, 3.0, 7.51], [9.07, 3.02, 9.8], [1.31, 4.58, 10.05], [1.26, 4.57, 12.27], [9.01, 3.01, 12.06], [9.13, 2.96, 14.26], [1.35, 4.55, 14.55], [1.35, 4.59, 16.76], [9.15, 2.98, 16.52], [9.11, 3.06, 18.81], [1.32, 4.57, 19.0], [1.27, 7.65, 7.88], [9.03, 6.11, 7.51], [9.07, 6.13, 9.8], [1.31, 7.68, 10.05], [1.26, 7.67, 12.27], [9.01, 6.11, 12.06], [9.14, 6.14, 14.25], [1.24, 7.83, 14.51], [1.24, 7.78, 16.7], [9.11, 6.13, 16.5], [9.09, 6.14, 18.77], [1.34, 7.73, 18.81], [4.38, 1.45, 7.88], [2.83, 9.21, 7.51], [2.87, 9.23, 9.8], [4.42, 1.48, 10.05], [4.36, 1.46, 12.27], [2.8, 9.22, 12.06], [2.94, 9.2, 14.25], [4.46, 1.49, 14.58], [4.44, 1.5, 16.78], [2.96, 9.17, 16.48], [2.89, 0.04, 18.73], [4.43, 1.51, 19.07], [4.38, 4.55, 7.88], [2.83, 3.0, 7.51], [2.87, 3.02, 9.8], [4.42, 4.58, 10.05], [4.36, 4.57, 12.27], [2.8, 3.01, 12.06], [2.92, 3.03, 14.25], [4.34, 4.69, 14.53], [4.34, 4.68, 16.72], [2.89, 3.04, 16.52], [2.92, 3.03, 18.83], [4.48, 4.61, 18.87], [4.38, 7.65, 7.88], [2.83, 6.11, 7.51], [2.87, 6.13, 9.8], [4.42, 7.68, 10.05], [4.36, 7.67, 12.27], [2.8, 6.11, 12.06], [2.78, 6.23, 14.25], [4.52, 7.64, 14.49], [4.49, 7.61, 16.67], [2.77, 6.26, 16.49], [2.83, 6.06, 18.73], [4.39, 7.71, 18.76], [7.48, 1.45, 7.88], [5.93, 9.21, 7.51], [5.97, 9.23, 9.8], [7.52, 1.48, 10.05], [7.47, 1.46, 12.27], [5.91, 9.22, 12.06], [6.02, 9.26, 14.26], [7.44, 1.6, 14.58], [7.46, 1.55, 16.8], [5.99, 9.22, 16.52], [5.95, 0.03, 18.82], [7.53, 1.51, 19.07], [7.48, 4.55, 7.88], [5.93, 3.0, 7.51], [5.97, 3.02, 9.8], [7.52, 4.58, 10.05], [7.47, 4.57, 12.27], [5.91, 3.01, 12.06], [5.92, 3.13, 14.26], [7.63, 4.54, 14.53], [7.6, 4.55, 16.73], [5.9, 3.15, 16.53], [5.97, 2.98, 18.8], [7.52, 4.6, 18.85], [7.48, 7.65, 7.88], [5.93, 6.11, 7.51], [5.97, 6.13, 9.8], [7.52, 7.68, 10.05], [7.47, 7.67, 12.27], [5.91, 6.11, 12.06], [6.04, 6.06, 14.25], [7.56, 7.68, 14.55], [7.55, 7.69, 16.76], [6.06, 6.07, 16.48], [6.04, 6.21, 18.72], [7.51, 7.72, 19.0], [4.31, 1.03, 30.89], [3.38, 7.55, 28.8], [4.31, 1.03, 26.72], [0.6, 8.77, 23.47], [4.25, 1.49, 21.98], [1.38, 7.75, 20.9], [6.17, 6.61, 30.89], [5.24, 3.82, 28.8], [6.18, 6.62, 26.72], [5.82, 4.22, 23.97], [3.65, 7.28, 23.97], [4.62, 4.75, 21.02], [0.58, 8.48, 30.89], [8.97, 5.68, 28.8], [0.59, 8.48, 26.72], [8.84, 5.72, 24.51], [7.37, 7.57, 21.74], [7.52, 4.62, 20.96], [2.45, 4.75, 30.89], [1.52, 1.96, 28.8], [2.45, 4.76, 26.72], [1.39, 2.1, 24.43], [1.42, 4.59, 21.8], [1.28, 1.37, 20.99], [8.03, 2.89, 30.89], [7.1, 0.1, 28.8], [8.04, 2.89, 26.72], [7.03, 0.05, 24.78], [7.62, 1.68, 21.82], [4.32, 7.71, 20.81]], "relaxed_positions_A": [[1.27, 1.45, 7.88], [9.03, 9.21, 7.51], [9.07, 9.23, 9.8], [1.31, 1.48, 10.05], [1.26, 1.46, 12.27], [9.01, 9.22, 12.06], [9.29, 0.17, 14.23], [1.53, 1.71, 14.55], [1.47, 1.74, 16.76], [9.3, 0.09, 16.55], [9.11, 9.43, 18.8], [1.52, 1.6, 18.96], [1.27, 4.55, 7.88], [9.03, 3.0, 7.51], [9.07, 3.02, 9.8], [1.31, 4.58, 10.05], [1.26, 4.57, 12.27], [9.01, 3.01, 12.06], [9.3, 3.26, 14.24], [1.55, 4.79, 14.54], [1.45, 4.8, 16.76], [9.19, 3.27, 16.53], [9.41, 3.19, 18.81], [1.55, 4.71, 19.03], [1.27, 7.65, 7.88], [9.03, 6.11, 7.51], [9.07, 6.13, 9.8], [1.31, 7.68, 10.05], [1.26, 7.67, 12.27], [9.01, 6.11, 12.06], [9.31, 6.37, 14.22], [1.54, 7.93, 14.5], [1.42, 7.82, 16.71], [9.21, 6.28, 16.44], [9.34, 6.35, 18.74], [1.59, 7.96, 18.78], [4.38, 1.45, 7.88], [2.83, 9.21, 7.51], [2.87, 9.23, 9.8], [4.42, 1.48, 10.05], [4.36, 1.46, 12.27], [2.8, 9.22, 12.06], [3.09, 9.49, 14.24], [4.63, 1.71, 14.61], [4.6, 1.69, 16.83], [3.04, 9.39, 16.59], [3.17, 0.29, 18.76], [4.64, 1.69, 19.35], [4.38, 4.55, 7.88], [2.83, 3.0, 7.51], [2.87, 3.02, 9.8], [4.42, 4.58, 10.05], [4.36, 4.57, 12.27], [2.8, 3.01, 12.06], [3.11, 3.25, 14.23], [4.65, 4.8, 14.54], [4.48, 4.78, 16.77], [3.01, 3.24, 16.52], [3.19, 3.18, 18.87], [4.74, 4.79, 18.95], [4.38, 7.65, 7.88], [2.83, 6.11, 7.51], [2.87, 6.13, 9.8], [4.42, 7.68, 10.05], [4.36, 7.67, 12.27], [2.8, 6.11, 12.06], [3.1, 6.35, 14.23], [4.64, 7.93, 14.51], [4.68, 7.78, 16.69], [3.0, 6.39, 16.49], [3.05, 6.16, 18.72], [4.55, 7.9, 18.82], [7.48, 1.45, 7.88], [5.93, 9.21, 7.51], [5.97, 9.23, 9.8], [7.52, 1.48, 10.05], [7.47, 1.46, 12.27], [5.91, 9.22, 12.06], [6.19, 9.5, 14.24], [7.74, 1.71, 14.59], [7.75, 1.6, 16.83], [6.16, 9.4, 16.58], [6.13, 0.25, 18.82], [7.72, 1.76, 19.14], [7.48, 4.55, 7.88], [5.93, 3.0, 7.51], [5.97, 3.02, 9.8], [7.52, 4.58, 10.05], [7.47, 4.57, 12.27], [5.91, 3.01, 12.06], [6.2, 3.24, 14.25], [7.75, 4.81, 14.47], [7.64, 4.81, 16.68], [6.17, 3.24, 16.61], [6.1, 3.11, 18.82], [7.72, 4.74, 18.74], [7.48, 7.65, 7.88], [5.93, 6.11, 7.51], [5.97, 6.13, 9.8], [7.52, 7.68, 10.05], [7.47, 7.67, 12.27], [5.91, 6.11, 12.06], [6.19, 6.37, 14.22], [7.73, 7.92, 14.54], [7.72, 7.82, 16.75], [6.14, 6.25, 16.47], [6.24, 6.46, 18.73], [7.7, 7.92, 19.03], [4.47, 1.19, 31.05], [3.54, 7.71, 28.97], [4.47, 1.2, 26.89], [0.88, 9.05, 23.55], [4.36, 1.67, 22.38], [1.57, 7.95, 20.89], [6.33, 6.78, 31.05], [5.4, 3.99, 28.97], [6.34, 6.78, 26.89], [6.12, 4.39, 24.11], [3.84, 7.3, 24.05], [4.95, 4.91, 21.13], [0.74, 8.64, 31.05], [9.13, 5.85, 28.97], [0.75, 8.64, 26.89], [9.04, 5.85, 24.65], [7.62, 7.72, 21.8], [7.81, 4.79, 20.82], [2.61, 4.92, 31.05], [1.68, 2.12, 28.97], [2.61, 4.92, 26.89], [1.49, 2.43, 24.53], [1.62, 4.77, 21.8], [1.47, 1.56, 21.07], [8.19, 3.06, 31.05], [7.26, 0.26, 28.97], [8.2, 3.06, 26.89], [7.19, 0.22, 24.84], [7.8, 1.91, 21.88], [4.51, 7.86, 20.89]], "largest_force_eV_per_A": 0.09}, "notes_on_the_results": {"warnings": ["The joined cell has rearranged, moving an atom of Mg in SrMg by 3.3 Å, and another search could end elsewhere.", "In the joined cell, through much of the slab of SrMg, some distances between neighbours have changed by about 0.9 Å beyond any strain, so it may no longer have the structure that is named."]}, "run_times": ["structure search with the learned potential PET-MAD and D3 (138 atoms): 169 s on 16 vCPUs (Intel Xeon).", "r²SCAN+rVV10 relaxation of a slab in our DFT code, 5 runs (108 to 138 atoms): 249 to 772 s each on 16 vCPUs (AMD EPYC).", "r²SCAN+rVV10 single point of a slab in our DFT code, 3 runs (108 to 138 atoms): 146 to 242 s each on 16 vCPUs (AMD EPYC, Intel Xeon).", "r²SCAN+rVV10 relaxation of a slab in our DFT code, 2 runs (30 atoms): 60 to 86 s each on 16 vCPUs (AMD EPYC).", "r²SCAN+rVV10 single point of a slab in our DFT code, 2 runs (30 atoms): 53 to 100 s each on 16 vCPUs (AMD EPYC)."]}